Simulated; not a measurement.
{"formula": "U3O8(OH)2", "space_group": "P-1", "property": "electric field gradients and quadrupole couplings", "method": {"name": "r²SCAN", "program": "dft", "known_error": "In our tests on 74 crystals, 83 quadrupole couplings of various elements lay typically 10% from the measured ones, and within 25% four times in five, though small ones can be far off."}, "notes": ["The gradients are for atoms at rest. Vzz is the tensor's principal value of largest size. A coupling is the size of eQVzz/h, for the isotope's tabulated quadrupole moment Q (Stone, IAEA, INDC(NDS)-0833, 2021). A site's number counts its element's sites in the structure's order. The gradients are calculated with harder PAW data than usual, which can change the gradients at elements other than U by about a tenth.", "Spin–orbit coupling is left out, which can move the gradients at and beside U. In our tests it moved some heavy elements' by next to nothing, and Bi's in Bi₂Se₃ by over half.", "Our tests had no ²H. Where water or a CH₃, NH₃ or NH₄ group turns, a measured coupling is an average, and can be far smaller.", "The remaining notes are on the crystal's structure and ground state.", "Where empty 5f levels set the gap, that in r²SCAN can be far narrower than a hybrid functional's, and we haven't tested it against measurement.", "With spin–orbit coupling a gap in r²SCAN is usually too narrow, so it needn't be nearer the real one than the gap without."], "caution": "Some of these results are doubtful; see the notes after them.", "structure": {"cell": {"a": 5.53, "b": 5.856, "c": 7.463, "alpha": 74.6, "beta": 72.29, "gamma": 73.58}, "sites": [["U", "1a", 0, 0, 0], ["U", "2i", 0.4487, 0.5616, 0.249], ["O", "2i", 0.0994, 0.9324, 0.2277], ["O", "2i", 0.2124, 0.3776, 0.3385], ["O", "2i", 0.3033, 0.6879, 0.9585], ["O", "2i", 0.3048, 0.6795, 0.5474], ["O", "2i", 0.3084, 0.2427, 0.851], ["H", "2i", 0.116, 0.7024, 0.5918]], "relaxed_in": "r²SCAN", "starting_structure": "a calculated one from the Materials Project"}, "values": {"sites": {"U1": {"Vzz_1e21_V_per_m2": 63.6, "asymmetry": 0.59, "Vzz_axis": "at 17° to its shortest bond (to O)"}, "U2": {"Vzz_1e21_V_per_m2": 79.4, "asymmetry": 0.33, "Vzz_axis": "towards a neighbouring O"}, "O1": {"Vzz_1e21_V_per_m2": 1.67, "asymmetry": 0.48, "isotope": "17O", "quadrupole_coupling_size_MHz": 1.03, "highest_NQR_line_MHz": 0.297}, "O2": {"Vzz_1e21_V_per_m2": 1.99, "asymmetry": 0.12, "isotope": "17O", "quadrupole_coupling_size_MHz": 1.23, "highest_NQR_line_MHz": 0.369}, "O3": {"Vzz_1e21_V_per_m2": -2.23, "asymmetry": 0.98, "isotope": "17O", "quadrupole_coupling_size_MHz": 1.38, "highest_NQR_line_MHz": 0.366}, "O4": {"Vzz_1e21_V_per_m2": 9.53, "asymmetry": 0.5, "isotope": "17O", "quadrupole_coupling_size_MHz": 5.9, "highest_NQR_line_MHz": 1.69}, "O5": {"Vzz_1e21_V_per_m2": 3.14, "asymmetry": 0.24, "isotope": "17O", "quadrupole_coupling_size_MHz": 1.95, "highest_NQR_line_MHz": 0.577}, "H": {"Vzz_1e21_V_per_m2": 3.7, "asymmetry": 0.05, "isotope": "2H", "quadrupole_coupling_size_MHz": 0.255, "highest_NQR_line_MHz": 0.195}}}, "ground_state": {"method": "r²SCAN", "program": "dft", "energy_above_hull_meV_per_atom": 0, "magnetic_order": "none"}, "notes_on_the_results": {"notes": ["Where the asymmetry is near 1, Vzz's sign and axis say little.", "The remaining notes are on the crystal's structure and ground state.", "Only estimates put some other structures of this formula higher, so one may still be lower. They rest on stored DFT results in the DFT code's r²SCAN+rVV10, shifted by a fit to the scale of the DFT code's r²SCAN. Only the shift depends on structures that a learned potential relaxed."]}, "run_times": {"this_property": ["r²SCAN single point with electric field gradients (15 atoms, 196 k-points, 800 eV cutoff): 48 s on 16 vCPUs (AMD EPYC)."]}}